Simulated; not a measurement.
{"formula": "Ag3ClF2", "space_group": "Pmmn", "property": "spin–orbit splittings at the band edges", "method": {"name": "r²SCAN with spin–orbit coupling", "program": "dft", "known_error": "In our tests on 11 semiconductors with no atom heavier than tellurium, r²SCAN's split-off energies were typically 5% under the measured ones (in Carrier and Wei, arXiv:cond-mat/0403409), while its gaps are usually too narrow, and its spin splittings have had only one test against measurement (Sakano et al., arXiv:1205.3005)."}, "notes": ["The bands, and so the gap, were made self-consistent with spin–orbit coupling, with no atom moved.", "The crystal has an inversion, which with time reversal keeps every level twofold, so no band's spins are split.", "Coordinates of k are in the reciprocal axes of the conventional cell.", "The remaining notes are on the crystal's structure and ground state.", "r²SCAN puts Cu's and Ag's filled d levels too high, so such a compound's gap is typically 1 to 2 eV too narrow, and can close."], "structure": {"origin_choice": 2, "cell": {"a": 5.122, "b": 10.284, "c": 3.79}, "sites": [["Ag", "2a", 0.25, 0.25, 0.2231], ["Ag", "4e", 0.25, 0.5556, 0.2326], ["Cl", "2b", 0.25, 0.75, 0.7528], ["F", "4e", 0.25, 0.0863, 0.7234]], "relaxed_in": "r²SCAN", "starting_structure": "a calculated one from the Open Quantum Materials Database"}, "values": {"r²SCAN_gap_without_the_coupling_eV": 0.49, "r²SCAN_gap_with_the_coupling_eV": 0.47, "valence_top_at": "near k = (0.5, 0.5, 0.35)", "conduction_bottom_at": "Γ", "valence_spin_splitting_meV": 0, "valence_spin_splitting_coefficient_α_eV_Å": 0, "conduction_spin_splitting_meV": 0, "conduction_spin_splitting_coefficient_α_eV_Å": 0}, "ground_state": {"method": "r²SCAN", "program": "dft", "energy_above_hull_meV_per_atom": 3, "magnetic_order": "none"}, "notes_on_the_results": {"notes": ["Without the coupling, neither edge is a threefold level that lies clear of the other bands, so no split-off energy is given."]}, "run_times": {"this_property": ["r²SCAN+SOC single point with band energies (12 atoms, 80 k-points, with a search for the band edges over many further k-points): 7 s on 16 vCPUs (AMD EPYC)."]}}